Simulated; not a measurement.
{"formula": "Rb2NiS2", "space_group": "Immm", "property": "effective masses", "method": {"name": "r²SCAN+rVV10 without spin–orbit coupling or phonons, as the bare bands' conductivity masses, averaged over each edge's carriers at 300 K", "program": "The DFT code and BoltzTraP2 26.3.1", "known_error": "We have no test on the edges of a gap that may lie between d levels, whose masses depend strongly on the functional."}, "notes": ["A carrier's mass is the harmonic mean over directions.", "The distance to the next band is the least at one k-point, among the states within 0.1 eV of the edge.", "Coordinates of k are in the reciprocal axes of the conventional cell."], "caution": "Some of these results are doubtful; see the notes after them.", "structure": {"cell": {"a": 3.436, "b": 7.238, "c": 9.772}, "sites": [["Rb", "4i", 0, 0, 0.3104], ["Ni", "2b", 0, 0.5, 0.5], ["S", "4g", 0, 0.1997, 0]], "relaxed_in": "r²SCAN+rVV10", "starting_structure": "a calculated one from the Alexandria database"}, "values": {"electron_mass_mₑ": 1.2, "electron_masses_by_direction_mₑ": {"along a": 0.62, "along b": 1.2, "along c": 15}, "electron_density_of_states_mass_mₑ": 4.2, "effective_density_of_conduction_states_at_300_K_per_cm3": 2.2e+20, "conduction_bottom_at": "near k = (0.27, 0.52, 0)", "distance_to_the_next_conduction_band_eV": 2.21, "hole_mass_mₑ": 2.4, "hole_masses_by_direction_mₑ": {"along a": 1.3, "along b": 2.4, "along c": 21}, "hole_density_of_states_mass_mₑ": 4.4, "effective_density_of_valence_states_at_300_K_per_cm3": 2.4e+20, "valence_top_at": "Γ", "distance_to_the_next_valence_band_eV": 0.69}, "ground_state": {"method": "r²SCAN+rVV10", "program": "dft", "energy_above_hull_meV_per_atom": 3, "magnetic_order": "none"}, "notes_on_the_results": {"notes": ["HSE06 puts the valence top near k = (0.49, 0, 0.02), so the holes' masses may differ from these.", "The gap of these bands, 0.97 eV, is well under HSE06's with spin–orbit coupling, 2.64, but HSE06 can overstate the gaps of such compounds, so either may be the nearer.", "The remaining notes are on the crystal's structure and ground state.", "Learned potentials relaxed some other structures of this formula and put them higher, and DFT didn't calculate them, so one may still be lower.", "At its size, the gap in r²SCAN+rVV10 is typically 20 to 40% too narrow, by our tests, and can be under half the real one."]}, "run_times": {"this_property": ["r²SCAN+rVV10 single point with band energies, 2 runs (5 atoms, 288 k-points): 9 s (bands at 1 k-point) and 12 s (bands at 78 k-points) on 4 vCPUs (Intel Xeon).", "r²SCAN+rVV10 single point with band energies, 4 runs (5 atoms, 288 k-points): from 6 s (bands at 287 k-points) to 9 s (bands at 320 k-points) on 16 vCPUs (Intel Xeon), summing to 32 s.", "BoltzTraP2, band interpolation and Boltzmann transport (5 atoms, 2 bands, 578 irreducible k-points): 9 s on 4 vCPUs (Intel Xeon).", "Together these used 11 vCPU-minutes."]}}